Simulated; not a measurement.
{"formula": "Rb3K3CaBr8", "space_group": "R-3m", "property": "effective masses", "method": {"name": "r²SCAN+rVV10 without spin–orbit coupling or phonons, as the bare bands' conductivity masses, averaged over each edge's carriers at 300 K", "program": "The DFT code and BoltzTraP2 26.3.1", "known_error": "We have no test on bands as narrow as its holes', whose masses depend strongly on the functional, and whose real carriers often hop as small polarons, while in our tests the electrons' masses of 12 semiconductors were 8% off HSE06's."}, "notes": ["A carrier's mass is the harmonic mean over directions.", "The distance to the next band is the least at one k-point, among the states within 0.1 eV of the edge.", "Spin–orbit coupling splits a degenerate valence top, and can make the holes' density-of-states mass lighter.", "The remaining notes are on the crystal's structure and ground state.", "The gap of a halide in r²SCAN+rVV10 is typically 25 to 35% too narrow, by our tests."], "structure": {"cell": {"a": 9.289, "c": 23.512}, "sites": [["Rb", "9d", 0.5, 0, 0.5], ["K", "9e", 0.5, 0, 0], ["Ca", "3a", 0, 0, 0], ["Br", "6c", 0, 0, 0.2545], ["Br", "18h", 0.149, 0.851, 0.0707]], "relaxed_in": "r²SCAN+rVV10", "starting_structure": "a calculated one from the Alexandria database"}, "values": {"electron_mass_mₑ": 0.41, "electron_masses_by_direction_mₑ": {"in the ab plane": 0.42, "along c": 0.41}, "electron_density_of_states_mass_mₑ": 0.41, "effective_density_of_conduction_states_at_300_K_per_cm3": 6.5e+18, "conduction_bottom_at": "Γ", "distance_to_the_next_conduction_band_eV": 0.93, "hole_mass_mₑ": 6.4, "hole_masses_by_direction_mₑ": {"in the ab plane": 6.2, "along c": 6.7}, "hole_density_of_states_mass_mₑ": 8.1, "effective_density_of_valence_states_at_300_K_per_cm3": 5.8e+20, "valence_top_at": "Γ", "distance_to_the_next_valence_band_eV": 0.0}, "ground_state": {"method": "r²SCAN+rVV10", "program": "dft", "energy_above_hull_meV_per_atom": 21, "magnetic_order": "none"}, "notes_on_the_results": {"notes": ["Two bands meet at the valence top, to within 5 meV."]}, "run_times": {"this_property": ["r²SCAN+rVV10 single point with band energies, 5 runs (15 atoms, 16 k-points): from 10 s (bands at 16 k-points) to 35 s (bands at 320 k-points) on 16 vCPUs, summing to 95 s.", "r²SCAN+rVV10 single point with band energies (15 atoms, 16 k-points, bands at 12 k-points): 14 s on 4 vCPUs (AMD EPYC).", "BoltzTraP2, band interpolation and Boltzmann transport (15 atoms, 15 bands, 231 irreducible k-points): 9 s on 4 vCPUs (AMD EPYC).", "Together these used 27 vCPU-minutes."]}}